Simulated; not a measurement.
{"material": "amorphous Ho₀.₇Ta₀.₃O₁.₈ on GaN", "family": "amorphous insulators on GaN and silicon carbide", "design": {"channel": "GaN", "host": "Ho", "guest": "Ta", "share": 0.3, "nitrogen": 0}, "what": "one periodic stack of amorphous Ho₀.₇Ta₀.₃O₁.₈ and GaN(0001), with two interfaces", "formula": "Ga120Ho25Ta11H18N120O74", "method": "Quenched from the melt with the learned potential PET-MAD, and partly relaxed in r²SCAN (our DFT code) with the channel's inner planes held. The barriers use this stack's line-up, HSE06 edges for the channel, and dielectric-dependent PBE0 edges for the vibrating glass. The channel is two mirrored halves, whose backs are capped with hydrogen and face each other across a gap.", "check_against_measurements": {"summary": "Barriers for holes were compared with 18 photoemission values from three groups, mostly of simple oxides on GaN. A change of insulator within one group's values was 0.63 eV off, against 1.03 eV for predicting no change, but among the metal oxides alone it was hardly better than predicting no change. Barriers for electrons failed the same check (1.6 eV off, no better than no change), and oxynitrides, the interface's own dipole and the other properties are unchecked.", "properties": {"barrier for holes": {"bar": "missed, with an error in a change of 0.63 eV, where 0.5 was allowed and predicting no change gives 1.03", "least_change_taken_as_resolved": "0.65 eV"}}, "failed": {"barrier for electrons": "an error in a change of 1.63 eV, against a bar of 0.50 and 1.60 for predicting no change"}}, "known_limit": "Against 12 measured cases on GaN and SiC, ten of this method's conduction edges were within about 0.8 eV, as often high as low. MgO's was about 3 eV too low, and that of an oxide of Al and Ti 1.5 eV too high. So a change in the barrier for electrons between insulators was no better than predicting none. Where our DFT code holds a lanthanide's 4f shell in the core, it uses pslibrary's PAW files with an added f projector. That projector was set by agreement with VASP, so a repeat in VASP isn't wholly independent.", "caveats": ["The learned potential treated Ho as Y. DFT has Ho with its 4f shell in the core, so the edges leave out any 4f levels.", "By our own rule, a cell is partly crystallised if its cations' strongest Bragg peak is over half a perfect crystal's. Glassy ones have 0.15 to 0.4 of it, and some lie between.", "The hybrid's gaps of these glasses can miss those of real films by about 2 eV either way. Silica's is 9.9 eV against a measured 8.9 (Afanas'ev and Stesmans, 2000), and MgO's barriers on GaN are 2.3 eV for holes and 0.1 for electrons, against a measured 1.2 and 2.8 (Supardan and colleagues, 2019)."], "quench_ps": 13.8, "partly_crystallised": false, "strongest_bragg_peak_of_the_cations": 0.447, "barriers_ev": {"electrons": 2.054, "holes": 0.837}, "r2scan_gap_at_one_k_point_ev": 2.322, "largest_force_left_ev_angstrom": 0.04, "structure_from_learned_potential": {"lattice_angstrom": [[9.567, 5.524, 0.0], [-9.567, 5.524, 0.0], [0.0, 0.0, 46.032]], "sites_fractional": [["Ga", 0.0023, 0.509, 0.6085], ["Ga", 0.1728, 0.8397, 0.6116], ["Ga", 0.0009, 0.0066, 0.6104], ["Ga", 0.1688, 0.3357, 0.6104], ["Ga", 0.3372, 0.6729, 0.6103], ["Ga", 0.3352, 0.1722, 0.6118], ["Ga", 0.4995, 0.5068, 0.6097], ["Ga", 0.6734, 0.8467, 0.6081], ["Ga", 0.4978, 0.0011, 0.611], ["Ga", 0.6691, 0.3335, 0.609], ["Ga", 0.8325, 0.6699, 0.601], ["Ga", 0.8372, 0.1746, 0.6096], ["N", 0.1716, 0.6749, 0.5955], ["N", 0.3342, 0.0061, 0.5962], ["N", 0.1686, 0.1688, 0.596], ["N", 0.3344, 0.505, 0.5954], ["N", 0.5022, 0.8379, 0.5955], ["N", 0.5037, 0.3394, 0.5967], ["N", 0.6677, 0.6742, 0.5949], ["N", 0.8398, 0.0103, 0.5946], ["N", 0.666, 0.1662, 0.596], ["N", 0.8318, 0.5022, 0.5945], ["N", 0.0027, 0.8375, 0.5968], ["N", 0.0018, 0.3405, 0.5956], ["Ga", 0.1681, 0.6683, 0.5534], ["Ga", 0.3338, 0.0013, 0.5539], ["Ga", 0.1677, 0.1675, 0.5537], ["Ga", 0.3328, 0.5006, 0.5534], ["Ga", 0.4994, 0.8339, 0.5533], ["Ga", 0.4998, 0.3335, 0.5539], ["Ga", 0.6644, 0.6671, 0.552], ["Ga", 0.8347, 0.0019, 0.5528], ["Ga", 0.6662, 0.1654, 0.5535], ["Ga", 0.8331, 0.4981, 0.5518], ["Ga", 0.0034, 0.8365, 0.5528], ["Ga", 0.0005, 0.3337, 0.5534], ["N", 0.0, 0.5, 0.5392], ["N", 0.1667, 0.8333, 0.5392], ["N", 0.0, 0.0, 0.5392], ["N", 0.1667, 0.3333, 0.5392], ["N", 0.3333, 0.6667, 0.5392], ["N", 0.3333, 0.1667, 0.5392], ["N", 0.5, 0.5, 0.5392], ["N", 0.6667, 0.8333, 0.5392], ["N", 0.5, 0.0, 0.5392], ["N", 0.6667, 0.3333, 0.5392], ["N", 0.8333, 0.6667, 0.5392], ["N", 0.8333, 0.1667, 0.5392], ["Ga", 0.0, 0.5, 0.4967], ["Ga", 0.1667, 0.8333, 0.4967], ["Ga", 0.0, 0.0, 0.4967], ["Ga", 0.1667, 0.3333, 0.4967], ["Ga", 0.3333, 0.6667, 0.4967], ["Ga", 0.3333, 0.1667, 0.4967], ["Ga", 0.5, 0.5, 0.4967], ["Ga", 0.6667, 0.8333, 0.4967], ["Ga", 0.5, 0.0, 0.4967], ["Ga", 0.6667, 0.3333, 0.4967], ["Ga", 0.8333, 0.6667, 0.4967], ["Ga", 0.8333, 0.1667, 0.4967], ["N", 0.1667, 0.6667, 0.4828], ["N", 0.3333, 1.0, 0.4828], ["N", 0.1667, 0.1667, 0.4828], ["N", 0.3333, 0.5, 0.4828], ["N", 0.5, 0.8333, 0.4828], ["N", 0.5, 0.3333, 0.4828], ["N", 0.6667, 0.6667, 0.4828], ["N", 0.8333, 1.0, 0.4828], ["N", 0.6667, 0.1667, 0.4828], ["N", 0.8333, 0.5, 0.4828], ["N", 0.0, 0.8333, 0.4828], ["N", 1.0, 0.3333, 0.4828], ["Ga", 0.1667, 0.6667, 0.4403], ["Ga", 0.3333, 1.0, 0.4403], ["Ga", 0.1667, 0.1667, 0.4403], ["Ga", 0.3333, 0.5, 0.4403], ["Ga", 0.5, 0.8333, 0.4403], ["Ga", 0.5, 0.3333, 0.4403], ["Ga", 0.6667, 0.6667, 0.4403], ["Ga", 0.8333, 1.0, 0.4403], ["Ga", 0.6667, 0.1667, 0.4403], ["Ga", 0.8333, 0.5, 0.4403], ["Ga", 0.0, 0.8333, 0.4403], ["Ga", 1.0, 0.3333, 0.4403], ["N", 0.0, 0.5, 0.4264], ["N", 0.1667, 0.8333, 0.4264], ["N", 0.0, 0.0, 0.4264], ["N", 0.1667, 0.3333, 0.4264], ["N", 0.3333, 0.6667, 0.4264], ["N", 0.3333, 0.1667, 0.4264], ["N", 0.5, 0.5, 0.4264], ["N", 0.6667, 0.8333, 0.4264], ["N", 0.5, 0.0, 0.4264], ["N", 0.6667, 0.3333, 0.4264], ["N", 0.8333, 0.6667, 0.4264], ["N", 0.8333, 0.1667, 0.4264], ["Ga", 0.0, 0.5, 0.3838], ["Ga", 0.1667, 0.8333, 0.3838], ["Ga", 0.0, 0.0, 0.3838], ["Ga", 0.1667, 0.3333, 0.3838], ["Ga", 0.3333, 0.6667, 0.3838], ["Ga", 0.3333, 0.1667, 0.3838], ["Ga", 0.5, 0.5, 0.3838], ["Ga", 0.6667, 0.8333, 0.3838], ["Ga", 0.5, 0.0, 0.3838], ["Ga", 0.6667, 0.3333, 0.3838], ["Ga", 0.8333, 0.6667, 0.3838], ["Ga", 0.8333, 0.1667, 0.3838], ["N", 0.1667, 0.6667, 0.3699], ["N", 0.3333, 1.0, 0.3699], ["N", 0.1667, 0.1667, 0.3699], ["N", 0.3333, 0.5, 0.3699], ["N", 0.5, 0.8333, 0.3699], ["N", 0.5, 0.3333, 0.3699], ["N", 0.6667, 0.6667, 0.3699], ["N", 0.8333, 1.0, 0.3699], ["N", 0.6667, 0.1667, 0.3699], ["N", 0.8333, 0.5, 0.3699], ["N", 0.0, 0.8333, 0.3699], ["N", 1.0, 0.3333, 0.3699], ["H", 0.3333, 1.0, 0.3478], ["H", 0.1667, 0.1667, 0.3478], ["H", 0.3333, 0.5, 0.3478], ["H", 0.5, 0.8333, 0.3478], ["H", 0.6667, 0.6667, 0.3478], ["H", 0.6667, 0.1667, 0.3478], ["H", 0.8333, 0.5, 0.3478], ["H", 0.0, 0.8333, 0.3478], ["H", 1.0, 0.3333, 0.3478], ["Ga", 0.9983, 0.5024, 0.9996], ["Ga", 0.1665, 0.8349, 0.0076], ["Ga", 0.0001, 0.0012, 0.9994], ["Ga", 0.1654, 0.3302, 0.998], ["Ga", 0.3266, 0.66, 0.9993], ["Ga", 0.3328, 0.1723, 0.9994], ["Ga", 0.5027, 0.5071, 0.9954], ["Ga", 0.6674, 0.8353, 0.0008], ["Ga", 0.4988, 0.9989, 0.9998], ["Ga", 0.6698, 0.3403, 0.9974], ["Ga", 0.8331, 0.6676, 0.9998], ["Ga", 0.8334, 0.168, 0.0071], ["N", 0.1658, 0.6672, 0.0148], ["N", 0.3345, 0.0039, 0.014], ["N", 0.1649, 0.1663, 0.014], ["N", 0.3316, 0.4967, 0.0127], ["N", 0.4953, 0.8305, 0.0134], ["N", 0.5022, 0.339, 0.0122], ["N", 0.6673, 0.6687, 0.0138], ["N", 0.835, 0.0019, 0.015], ["N", 0.665, 0.1687, 0.0132], ["N", 0.8327, 0.5013, 0.0141], ["N", 0.9995, 0.8353, 0.0146], ["N", 0.0013, 0.3358, 0.0139], ["Ga", 0.167, 0.6652, 0.0573], ["Ga", 0.335, 0.0025, 0.0571], ["Ga", 0.1666, 0.167, 0.0561], ["Ga", 0.3341, 0.4991, 0.0553], ["Ga", 0.4991, 0.8324, 0.056], ["Ga", 0.5009, 0.3356, 0.055], ["Ga", 0.6658, 0.6656, 0.0559], ["Ga", 0.8336, 0.9987, 0.0574], ["Ga", 0.6651, 0.1677, 0.0567], ["Ga", 0.8328, 0.4999, 0.0561], ["Ga", 0.998, 0.8332, 0.0572], ["Ga", 0.0025, 0.3353, 0.0568], ["N", 0.0, 0.5, 0.0703], ["N", 0.1667, 0.8333, 0.0703], ["N", 0.0, 0.0, 0.0703], ["N", 0.1667, 0.3333, 0.0703], ["N", 0.3333, 0.6667, 0.0703], ["N", 0.3333, 0.1667, 0.0703], ["N", 0.5, 0.5, 0.0703], ["N", 0.6667, 0.8333, 0.0703], ["N", 0.5, 0.0, 0.0703], ["N", 0.6667, 0.3333, 0.0703], ["N", 0.8333, 0.6667, 0.0703], ["N", 0.8333, 0.1667, 0.0703], ["Ga", 0.0, 0.5, 0.1128], ["Ga", 0.1667, 0.8333, 0.1128], ["Ga", 0.0, 0.0, 0.1128], ["Ga", 0.1667, 0.3333, 0.1128], ["Ga", 0.3333, 0.6667, 0.1128], ["Ga", 0.3333, 0.1667, 0.1128], ["Ga", 0.5, 0.5, 0.1128], ["Ga", 0.6667, 0.8333, 0.1128], ["Ga", 0.5, 0.0, 0.1128], ["Ga", 0.6667, 0.3333, 0.1128], ["Ga", 0.8333, 0.6667, 0.1128], ["Ga", 0.8333, 0.1667, 0.1128], ["N", 0.1667, 0.6667, 0.1267], ["N", 0.3333, 1.0, 0.1267], ["N", 0.1667, 0.1667, 0.1267], ["N", 0.3333, 0.5, 0.1267], ["N", 0.5, 0.8333, 0.1267], ["N", 0.5, 0.3333, 0.1267], ["N", 0.6667, 0.6667, 0.1267], ["N", 0.8333, 1.0, 0.1267], ["N", 0.6667, 0.1667, 0.1267], ["N", 0.8333, 0.5, 0.1267], ["N", 0.0, 0.8333, 0.1267], ["N", 1.0, 0.3333, 0.1267], ["Ga", 0.1667, 0.6667, 0.1693], ["Ga", 0.3333, 1.0, 0.1693], ["Ga", 0.1667, 0.1667, 0.1693], ["Ga", 0.3333, 0.5, 0.1693], ["Ga", 0.5, 0.8333, 0.1693], ["Ga", 0.5, 0.3333, 0.1693], ["Ga", 0.6667, 0.6667, 0.1693], ["Ga", 0.8333, 1.0, 0.1693], ["Ga", 0.6667, 0.1667, 0.1693], ["Ga", 0.8333, 0.5, 0.1693], ["Ga", 0.0, 0.8333, 0.1693], ["Ga", 1.0, 0.3333, 0.1693], ["N", 0.0, 0.5, 0.1832], ["N", 0.1667, 0.8333, 0.1832], ["N", 0.0, 0.0, 0.1832], ["N", 0.1667, 0.3333, 0.1832], ["N", 0.3333, 0.6667, 0.1832], ["N", 0.3333, 0.1667, 0.1832], ["N", 0.5, 0.5, 0.1832], ["N", 0.6667, 0.8333, 0.1832], ["N", 0.5, 0.0, 0.1832], ["N", 0.6667, 0.3333, 0.1832], ["N", 0.8333, 0.6667, 0.1832], ["N", 0.8333, 0.1667, 0.1832], ["Ga", 0.0, 0.5, 0.2257], ["Ga", 0.1667, 0.8333, 0.2257], ["Ga", 0.0, 0.0, 0.2257], ["Ga", 0.1667, 0.3333, 0.2257], ["Ga", 0.3333, 0.6667, 0.2257], ["Ga", 0.3333, 0.1667, 0.2257], ["Ga", 0.5, 0.5, 0.2257], ["Ga", 0.6667, 0.8333, 0.2257], ["Ga", 0.5, 0.0, 0.2257], ["Ga", 0.6667, 0.3333, 0.2257], ["Ga", 0.8333, 0.6667, 0.2257], ["Ga", 0.8333, 0.1667, 0.2257], ["N", 0.1667, 0.6667, 0.2396], ["N", 0.3333, 1.0, 0.2396], ["N", 0.1667, 0.1667, 0.2396], ["N", 0.3333, 0.5, 0.2396], ["N", 0.5, 0.8333, 0.2396], ["N", 0.5, 0.3333, 0.2396], ["N", 0.6667, 0.6667, 0.2396], ["N", 0.8333, 1.0, 0.2396], ["N", 0.6667, 0.1667, 0.2396], ["N", 0.8333, 0.5, 0.2396], ["N", 0.0, 0.8333, 0.2396], ["N", 1.0, 0.3333, 0.2396], ["H", 0.3333, 1.0, 0.2617], ["H", 0.1667, 0.1667, 0.2617], ["H", 0.3333, 0.5, 0.2617], ["H", 0.5, 0.8333, 0.2617], ["H", 0.6667, 0.6667, 0.2617], ["H", 0.6667, 0.1667, 0.2617], ["H", 0.8333, 0.5, 0.2617], ["H", 0.0, 0.8333, 0.2617], ["H", 1.0, 0.3333, 0.2617], ["Ho", 0.6284, 0.9396, 0.7335], ["O", 0.9867, 0.0048, 0.6504], ["O", 0.0524, 0.2193, 0.893], ["O", 0.174, 0.8499, 0.6519], ["O", 0.5853, 0.8832, 0.8288], ["Ho", 0.0731, 0.5424, 0.7369], ["Ho", 0.5821, 0.0782, 0.8025], ["O", 0.007, 0.5091, 0.9609], ["O", 0.7911, 0.275, 0.8201], ["O", 0.0489, 0.3729, 0.8417], ["O", 0.1431, 0.307, 0.9584], ["O", 0.4863, 0.0932, 0.8465], ["Ta", 0.9679, 0.4339, 0.8127], ["O", 0.2428, 0.2471, 0.799], ["O", 0.1061, 0.9067, 0.7969], ["O", 0.3419, 0.0164, 0.7028], ["Ta", 0.3633, 0.4616, 0.7322], ["O", 0.5075, 0.3276, 0.9029], ["O", 0.1818, 0.8569, 0.8497], ["O", 0.3716, 0.3106, 0.7119], ["O", 0.4125, 0.5278, 0.7702], ["O", 0.6865, 0.3284, 0.6492], ["O", 0.3457, 0.1935, 0.6514], ["O", 0.4014, 0.5308, 0.8301], ["O", 0.9911, 0.99, 0.96], ["Ho", 0.5275, 0.369, 0.6733], ["O", 0.8014, 0.7491, 0.7558], ["O", 0.4372, 0.3071, 0.8459], ["O", 0.3745, 0.8448, 0.8985], ["O", 0.9402, 0.407, 0.6984], ["O", 0.2739, 0.5391, 0.7119], ["Ho", 0.8705, 0.2811, 0.8747], ["Ta", 0.1224, 0.1735, 0.7679], ["Ho", 0.1508, 0.4975, 0.6701], ["O", 0.68, 0.8656, 0.962], ["Ho", 0.1483, 0.1378, 0.9317], ["O", 0.8826, 0.8756, 0.8441], ["Ta", 0.9702, 0.0386, 0.8693], ["O", 0.0039, 0.1256, 0.6996], ["O", 0.983, 0.9494, 0.9022], ["Ho", 0.8281, 0.6531, 0.8539], ["O", 0.6319, 0.2805, 0.7043], ["Ho", 0.1733, 0.0857, 0.6854], ["O", 0.4632, 0.1976, 0.7909], ["O", 0.5989, 0.835, 0.7742], ["Ho", 0.4999, 0.4331, 0.803], ["O", 0.9766, 0.4067, 0.7739], ["O", 0.6308, 0.1637, 0.894], ["Ho", 0.0344, 0.8469, 0.7483], ["Ho", 0.976, 0.6849, 0.6798], ["Ho", 0.7686, 0.8403, 0.7997], ["O", 0.6795, 0.3429, 0.9575], ["Ho", 0.8113, 0.8178, 0.9334], ["O", 0.4665, 0.9792, 0.6503], ["Ho", 0.8627, 0.5285, 0.9311], ["O", 0.1979, 0.085, 0.7459], ["O", 0.7424, 0.8752, 0.7009], ["O", 0.6032, 0.4326, 0.7529], ["O", 0.5467, 0.5979, 0.7167], ["Ho", 0.4863, 0.8149, 0.94], ["O", 0.1864, 0.6052, 0.8092], ["Ho", 0.5814, 0.9345, 0.8726], ["Ta", 0.2194, 0.867, 0.8903], ["Ho", 0.1475, 0.4689, 0.931], ["O", 0.5178, 0.5333, 0.649], ["Ho", 0.5428, 0.7147, 0.6756], ["O", 0.3065, 0.6481, 0.9594], ["O", 0.9618, 0.6043, 0.8216], ["O", 0.7435, 0.1093, 0.6994], ["O", 0.7375, 0.5738, 0.6894], ["O", 0.8371, 0.1798, 0.6505], ["Ta", 0.7704, 0.2748, 0.6817], ["O", 0.3099, 0.4756, 0.8985], ["O", 0.9391, 0.0411, 0.7771], ["O", 0.7544, 0.6297, 0.9006], ["O", 0.0349, 0.8765, 0.7023], ["O", 0.1614, 0.3315, 0.7464], ["O", 0.6044, 0.7883, 0.9044], ["O", 0.3274, 0.1707, 0.9599], ["Ta", 0.3345, 0.8741, 0.6798], ["O", 0.0635, 0.7297, 0.9075], ["Ta", 0.1598, 0.7676, 0.8058], ["O", 0.1668, 0.3399, 0.6493], ["Ho", 0.5225, 0.5383, 0.9115], ["O", 0.3408, 0.6816, 0.6508], ["O", 0.6934, 0.6237, 0.817], ["Ho", 0.2908, 0.0875, 0.8234], ["O", 0.8488, 0.6794, 0.9606], ["O", 0.6961, 0.8751, 0.6471], ["O", 0.3536, 0.8868, 0.8037], ["O", 0.1676, 0.6987, 0.6973], ["Ho", 0.4173, 0.698, 0.8037], ["Ho", 0.2425, 0.368, 0.8566], ["O", 0.7405, 0.4118, 0.8616], ["Ta", 0.8515, 0.0277, 0.676], ["O", 0.8087, 0.0615, 0.8672], ["Ho", 0.4679, 0.1851, 0.7417], ["O", 0.91, 0.6104, 0.7303], ["O", 0.4602, 0.8353, 0.7017], ["O", 0.9968, 0.5367, 0.6472], ["O", 0.5186, 0.5455, 0.9567], ["O", 0.965, 0.435, 0.9056], ["O", 0.1429, 0.129, 0.8498], ["Ho", 0.4978, 0.171, 0.9357], ["O", 0.2778, 0.0441, 0.9057], ["Ta", 0.5617, 0.2681, 0.869], ["Ta", 0.7239, 0.5898, 0.7312], ["O", 0.1341, 0.7272, 0.7647], ["O", 0.5819, 0.0846, 0.7553], ["O", 0.4915, 0.9976, 0.9599]]}, "structure_after_r2scan": {"lattice_angstrom": [[9.567, 5.524, 0.0], [-9.567, 5.524, 0.0], [0.0, 0.0, 46.032]], "sites_fractional": [["Ga", 0.0004, 0.5047, 0.609], ["Ga", 0.1698, 0.8349, 0.6123], ["Ga", 0.9989, 0.0019, 0.6106], ["Ga", 0.1667, 0.3319, 0.6106], ["Ga", 0.3346, 0.6674, 0.611], ["Ga", 0.3322, 0.1671, 0.6121], ["Ga", 0.4977, 0.5011, 0.61], ["Ga", 0.6709, 0.8412, 0.6086], ["Ga", 0.4951, 0.9957, 0.6115], ["Ga", 0.6666, 0.3286, 0.6096], ["Ga", 0.831, 0.6664, 0.6015], ["Ga", 0.8348, 0.1692, 0.61], ["N", 0.1699, 0.6711, 0.596], ["N", 0.332, 0.0012, 0.5966], ["N", 0.1663, 0.165, 0.5961], ["N", 0.333, 0.5011, 0.5957], ["N", 0.4998, 0.8331, 0.5959], ["N", 0.5015, 0.3343, 0.5968], ["N", 0.6654, 0.6696, 0.5951], ["N", 0.8373, 0.0055, 0.595], ["N", 0.6638, 0.1616, 0.5963], ["N", 0.8298, 0.498, 0.5949], ["N", 0.0015, 0.834, 0.5967], ["N", 0.999, 0.336, 0.5958], ["Ga", 0.1682, 0.6681, 0.5538], ["Ga", 0.3335, 0.0007, 0.5542], ["Ga", 0.1673, 0.1671, 0.5539], ["Ga", 0.3326, 0.5003, 0.5537], ["Ga", 0.499, 0.8333, 0.5537], ["Ga", 0.4995, 0.3329, 0.554], ["Ga", 0.6641, 0.6668, 0.5523], ["Ga", 0.8345, 0.0015, 0.5531], ["Ga", 0.6659, 0.1648, 0.5537], ["Ga", 0.8329, 0.4976, 0.5522], ["Ga", 0.0033, 0.8362, 0.553], ["Ga", 0.0002, 0.3332, 0.5536], ["N", 0.0, 0.5, 0.5392], ["N", 0.1667, 0.8333, 0.5392], ["N", 0.0, 0.0, 0.5392], ["N", 0.1667, 0.3333, 0.5392], ["N", 0.3333, 0.6667, 0.5392], ["N", 0.3333, 0.1667, 0.5392], ["N", 0.5, 0.5, 0.5392], ["N", 0.6667, 0.8333, 0.5392], ["N", 0.5, 0.0, 0.5392], ["N", 0.6667, 0.3333, 0.5392], ["N", 0.8333, 0.6667, 0.5392], ["N", 0.8333, 0.1667, 0.5392], ["Ga", 0.0, 0.5, 0.4967], ["Ga", 0.1667, 0.8333, 0.4967], ["Ga", 0.0, 0.0, 0.4967], ["Ga", 0.1667, 0.3333, 0.4967], ["Ga", 0.3333, 0.6667, 0.4967], ["Ga", 0.3333, 0.1667, 0.4967], ["Ga", 0.5, 0.5, 0.4967], ["Ga", 0.6667, 0.8333, 0.4967], ["Ga", 0.5, 0.0, 0.4967], ["Ga", 0.6667, 0.3333, 0.4967], ["Ga", 0.8333, 0.6667, 0.4967], ["Ga", 0.8333, 0.1667, 0.4967], ["N", 0.1667, 0.6667, 0.4828], ["N", 0.3333, 1.0, 0.4828], ["N", 0.1667, 0.1667, 0.4828], ["N", 0.3333, 0.5, 0.4828], ["N", 0.5, 0.8333, 0.4828], ["N", 0.5, 0.3333, 0.4828], ["N", 0.6667, 0.6667, 0.4828], ["N", 0.8333, 1.0, 0.4828], ["N", 0.6667, 0.1667, 0.4828], ["N", 0.8333, 0.5, 0.4828], ["N", 0.0, 0.8333, 0.4828], ["N", 1.0, 0.3333, 0.4828], ["Ga", 0.1667, 0.6667, 0.4403], ["Ga", 0.3333, 1.0, 0.4403], ["Ga", 0.1667, 0.1667, 0.4403], ["Ga", 0.3333, 0.5, 0.4403], ["Ga", 0.5, 0.8333, 0.4403], ["Ga", 0.5, 0.3333, 0.4403], ["Ga", 0.6667, 0.6667, 0.4403], ["Ga", 0.8333, 1.0, 0.4403], ["Ga", 0.6667, 0.1667, 0.4403], ["Ga", 0.8333, 0.5, 0.4403], ["Ga", 0.0, 0.8333, 0.4403], ["Ga", 1.0, 0.3333, 0.4403], ["N", 0.0, 0.5, 0.4264], ["N", 0.1667, 0.8333, 0.4264], ["N", 0.0, 0.0, 0.4264], ["N", 0.1667, 0.3333, 0.4264], ["N", 0.3333, 0.6667, 0.4264], ["N", 0.3333, 0.1667, 0.4264], ["N", 0.5, 0.5, 0.4264], ["N", 0.6667, 0.8333, 0.4264], ["N", 0.5, 0.0, 0.4264], ["N", 0.6667, 0.3333, 0.4264], ["N", 0.8333, 0.6667, 0.4264], ["N", 0.8333, 0.1667, 0.4264], ["Ga", 0.0, 0.5, 0.3838], ["Ga", 0.1667, 0.8333, 0.3838], ["Ga", 0.0, 0.0, 0.3838], ["Ga", 0.1667, 0.3333, 0.3838], ["Ga", 0.3333, 0.6667, 0.3838], ["Ga", 0.3333, 0.1667, 0.3838], ["Ga", 0.5, 0.5, 0.3838], ["Ga", 0.6667, 0.8333, 0.3838], ["Ga", 0.5, 0.0, 0.3838], ["Ga", 0.6667, 0.3333, 0.3838], ["Ga", 0.8333, 0.6667, 0.3838], ["Ga", 0.8333, 0.1667, 0.3838], ["N", 0.1667, 0.6667, 0.3699], ["N", 0.3333, 1.0, 0.3699], ["N", 0.1667, 0.1667, 0.3699], ["N", 0.3333, 0.5, 0.3699], ["N", 0.5, 0.8333, 0.3699], ["N", 0.5, 0.3333, 0.3699], ["N", 0.6667, 0.6667, 0.3699], ["N", 0.8333, 1.0, 0.3699], ["N", 0.6667, 0.1667, 0.3699], ["N", 0.8333, 0.5, 0.3699], ["N", 0.0, 0.8333, 0.3699], ["N", 1.0, 0.3333, 0.3699], ["H", 0.3333, 1.0, 0.3478], ["H", 0.1667, 0.1667, 0.3478], ["H", 0.3333, 0.5, 0.3478], ["H", 0.5, 0.8333, 0.3478], ["H", 0.6667, 0.6667, 0.3478], ["H", 0.6667, 0.1667, 0.3478], ["H", 0.8333, 0.5, 0.3478], ["H", 0.0, 0.8333, 0.3478], ["H", 1.0, 0.3333, 0.3478], ["Ga", 0.9985, 0.4985, 0.9993], ["Ga", 0.1666, 0.8324, 0.0069], ["Ga", 0.9998, 0.9975, 0.9987], ["Ga", 0.1652, 0.3258, 0.9975], ["Ga", 0.3267, 0.6559, 0.9989], ["Ga", 0.3331, 0.1687, 0.9988], ["Ga", 0.5034, 0.5035, 0.9952], ["Ga", 0.6685, 0.8318, 0.0004], ["Ga", 0.4987, 0.9937, 0.9995], ["Ga", 0.6691, 0.3354, 0.9971], ["Ga", 0.8336, 0.6627, 0.9993], ["Ga", 0.8339, 0.1658, 0.0067], ["N", 0.1662, 0.6648, 0.0143], ["N", 0.3351, 0.0008, 0.0138], ["N", 0.1651, 0.1624, 0.0137], ["N", 0.3319, 0.4929, 0.0125], ["N", 0.496, 0.8261, 0.0134], ["N", 0.5023, 0.3355, 0.012], ["N", 0.6683, 0.6653, 0.0136], ["N", 0.8353, 0.9995, 0.0146], ["N", 0.6647, 0.1645, 0.0133], ["N", 0.8327, 0.4967, 0.014], ["N", 0.9992, 0.8317, 0.0143], ["N", 0.0023, 0.3326, 0.0139], ["Ga", 0.167, 0.665, 0.057], ["Ga", 0.335, 0.0022, 0.0567], ["Ga", 0.1666, 0.1666, 0.0557], ["Ga", 0.334, 0.4984, 0.055], ["Ga", 0.4991, 0.8318, 0.0558], ["Ga", 0.5009, 0.3352, 0.0548], ["Ga", 0.6659, 0.6651, 0.0556], ["Ga", 0.8337, 0.9985, 0.057], ["Ga", 0.6651, 0.1673, 0.0565], ["Ga", 0.8327, 0.4994, 0.0559], ["Ga", 0.9979, 0.8329, 0.0569], ["Ga", 0.0026, 0.3349, 0.0566], ["N", 0.0, 0.5, 0.0703], ["N", 0.1667, 0.8333, 0.0703], ["N", 0.0, 0.0, 0.0703], ["N", 0.1667, 0.3333, 0.0703], ["N", 0.3333, 0.6667, 0.0703], ["N", 0.3333, 0.1667, 0.0703], ["N", 0.5, 0.5, 0.0703], ["N", 0.6667, 0.8333, 0.0703], ["N", 0.5, 0.0, 0.0703], ["N", 0.6667, 0.3333, 0.0703], ["N", 0.8333, 0.6667, 0.0703], ["N", 0.8333, 0.1667, 0.0703], ["Ga", 0.0, 0.5, 0.1128], ["Ga", 0.1667, 0.8333, 0.1128], ["Ga", 0.0, 0.0, 0.1128], ["Ga", 0.1667, 0.3333, 0.1128], ["Ga", 0.3333, 0.6667, 0.1128], ["Ga", 0.3333, 0.1667, 0.1128], ["Ga", 0.5, 0.5, 0.1128], ["Ga", 0.6667, 0.8333, 0.1128], ["Ga", 0.5, 0.0, 0.1128], ["Ga", 0.6667, 0.3333, 0.1128], ["Ga", 0.8333, 0.6667, 0.1128], ["Ga", 0.8333, 0.1667, 0.1128], ["N", 0.1667, 0.6667, 0.1267], ["N", 0.3333, 1.0, 0.1267], ["N", 0.1667, 0.1667, 0.1267], ["N", 0.3333, 0.5, 0.1267], ["N", 0.5, 0.8333, 0.1267], ["N", 0.5, 0.3333, 0.1267], ["N", 0.6667, 0.6667, 0.1267], ["N", 0.8333, 1.0, 0.1267], ["N", 0.6667, 0.1667, 0.1267], ["N", 0.8333, 0.5, 0.1267], ["N", 0.0, 0.8333, 0.1267], ["N", 1.0, 0.3333, 0.1267], ["Ga", 0.1667, 0.6667, 0.1693], ["Ga", 0.3333, 1.0, 0.1693], ["Ga", 0.1667, 0.1667, 0.1693], ["Ga", 0.3333, 0.5, 0.1693], ["Ga", 0.5, 0.8333, 0.1693], ["Ga", 0.5, 0.3333, 0.1693], ["Ga", 0.6667, 0.6667, 0.1693], ["Ga", 0.8333, 1.0, 0.1693], ["Ga", 0.6667, 0.1667, 0.1693], ["Ga", 0.8333, 0.5, 0.1693], ["Ga", 0.0, 0.8333, 0.1693], ["Ga", 1.0, 0.3333, 0.1693], ["N", 0.0, 0.5, 0.1832], ["N", 0.1667, 0.8333, 0.1832], ["N", 0.0, 0.0, 0.1832], ["N", 0.1667, 0.3333, 0.1832], ["N", 0.3333, 0.6667, 0.1832], ["N", 0.3333, 0.1667, 0.1832], ["N", 0.5, 0.5, 0.1832], ["N", 0.6667, 0.8333, 0.1832], ["N", 0.5, 0.0, 0.1832], ["N", 0.6667, 0.3333, 0.1832], ["N", 0.8333, 0.6667, 0.1832], ["N", 0.8333, 0.1667, 0.1832], ["Ga", 0.0, 0.5, 0.2257], ["Ga", 0.1667, 0.8333, 0.2257], ["Ga", 0.0, 0.0, 0.2257], ["Ga", 0.1667, 0.3333, 0.2257], ["Ga", 0.3333, 0.6667, 0.2257], ["Ga", 0.3333, 0.1667, 0.2257], ["Ga", 0.5, 0.5, 0.2257], ["Ga", 0.6667, 0.8333, 0.2257], ["Ga", 0.5, 0.0, 0.2257], ["Ga", 0.6667, 0.3333, 0.2257], ["Ga", 0.8333, 0.6667, 0.2257], ["Ga", 0.8333, 0.1667, 0.2257], ["N", 0.1667, 0.6667, 0.2396], ["N", 0.3333, 1.0, 0.2396], ["N", 0.1667, 0.1667, 0.2396], ["N", 0.3333, 0.5, 0.2396], ["N", 0.5, 0.8333, 0.2396], ["N", 0.5, 0.3333, 0.2396], ["N", 0.6667, 0.6667, 0.2396], ["N", 0.8333, 1.0, 0.2396], ["N", 0.6667, 0.1667, 0.2396], ["N", 0.8333, 0.5, 0.2396], ["N", 0.0, 0.8333, 0.2396], ["N", 1.0, 0.3333, 0.2396], ["H", 0.3333, 1.0, 0.2617], ["H", 0.1667, 0.1667, 0.2617], ["H", 0.3333, 0.5, 0.2617], ["H", 0.5, 0.8333, 0.2617], ["H", 0.6667, 0.6667, 0.2617], ["H", 0.6667, 0.1667, 0.2617], ["H", 0.8333, 0.5, 0.2617], ["H", 0.0, 0.8333, 0.2617], ["H", 1.0, 0.3333, 0.2617], ["Ho", 0.6182, 0.9171, 0.7336], ["O", 0.9822, 0.9916, 0.6506], ["O", 0.0447, 0.1935, 0.8927], ["O", 0.1668, 0.8391, 0.6529], ["O", 0.5822, 0.8447, 0.8291], ["Ho", 0.0581, 0.5248, 0.7374], ["Ho", 0.5735, 0.0529, 0.8019], ["O", 0.0067, 0.4958, 0.9607], ["O", 0.7875, 0.2472, 0.8201], ["O", 0.0453, 0.3461, 0.8418], ["O", 0.1411, 0.2956, 0.9581], ["O", 0.4876, 0.0683, 0.847], ["Ta", 0.9639, 0.4088, 0.8127], ["O", 0.2401, 0.2185, 0.8022], ["O", 0.1055, 0.8868, 0.799], ["O", 0.3345, 0.9965, 0.703], ["Ta", 0.3439, 0.4306, 0.7327], ["O", 0.5099, 0.3102, 0.9027], ["O", 0.1794, 0.8305, 0.8513], ["O", 0.356, 0.2826, 0.7119], ["O", 0.4034, 0.4992, 0.7704], ["O", 0.6781, 0.3164, 0.6498], ["O", 0.3389, 0.1806, 0.6517], ["O", 0.3899, 0.4996, 0.8298], ["O", 0.9887, 0.9787, 0.9594], ["Ho", 0.5167, 0.3523, 0.6743], ["O", 0.7836, 0.7202, 0.757], ["O", 0.4354, 0.2808, 0.8464], ["O", 0.3748, 0.8235, 0.8986], ["O", 0.9275, 0.3914, 0.6985], ["O", 0.2447, 0.5054, 0.7151], ["Ho", 0.8713, 0.2554, 0.8751], ["Ta", 0.1195, 0.136, 0.7713], ["Ho", 0.1418, 0.4862, 0.6712], ["O", 0.6803, 0.8526, 0.9614], ["Ho", 0.1458, 0.1245, 0.9311], ["O", 0.8731, 0.8468, 0.8447], ["Ta", 0.9644, 0.0092, 0.8697], ["O", 0.9996, 0.1052, 0.6998], ["O", 0.9816, 0.9261, 0.9029], ["Ho", 0.8187, 0.6249, 0.8528], ["O", 0.6178, 0.2573, 0.7044], ["Ho", 0.1656, 0.0618, 0.6852], ["O", 0.4581, 0.1698, 0.7917], ["O", 0.5859, 0.8105, 0.7741], ["Ho", 0.4891, 0.4034, 0.8034], ["O", 0.9719, 0.3833, 0.7738], ["O", 0.6279, 0.1418, 0.8951], ["Ho", 0.0171, 0.8218, 0.75], ["Ho", 0.9673, 0.6684, 0.6812], ["Ho", 0.7508, 0.8114, 0.8008], ["O", 0.6768, 0.3289, 0.9573], ["Ho", 0.8069, 0.7972, 0.9332], ["O", 0.4609, 0.9655, 0.6507], ["Ho", 0.8616, 0.5105, 0.9304], ["O", 0.1988, 0.0538, 0.749], ["O", 0.7345, 0.856, 0.7015], ["O", 0.5923, 0.4049, 0.753], ["O", 0.529, 0.5665, 0.7159], ["Ho", 0.4875, 0.8022, 0.9395], ["O", 0.1791, 0.5791, 0.8089], ["Ho", 0.5779, 0.9071, 0.8718], ["Ta", 0.218, 0.8446, 0.8918], ["Ho", 0.1475, 0.4575, 0.9308], ["O", 0.5142, 0.5192, 0.6495], ["Ho", 0.5387, 0.6978, 0.6759], ["O", 0.308, 0.6381, 0.9591], ["O", 0.9565, 0.5787, 0.8225], ["O", 0.7378, 0.0916, 0.7], ["O", 0.7307, 0.5563, 0.6899], ["O", 0.8293, 0.1642, 0.6509], ["Ta", 0.7589, 0.256, 0.682], ["O", 0.3041, 0.4451, 0.899], ["O", 0.9338, 0.9984, 0.7782], ["O", 0.7533, 0.6098, 0.9006], ["O", 0.0272, 0.8575, 0.7043], ["O", 0.1566, 0.2893, 0.749], ["O", 0.5995, 0.763, 0.9045], ["O", 0.3265, 0.1604, 0.9594], ["Ta", 0.3279, 0.8556, 0.68], ["O", 0.0688, 0.7046, 0.9102], ["Ta", 0.1542, 0.7442, 0.8067], ["O", 0.1625, 0.3351, 0.6493], ["Ho", 0.5202, 0.5192, 0.9111], ["O", 0.3345, 0.6687, 0.6519], ["O", 0.6816, 0.5947, 0.8175], ["Ho", 0.2912, 0.0612, 0.8252], ["O", 0.8492, 0.6641, 0.9602], ["O", 0.6905, 0.8592, 0.6478], ["O", 0.3495, 0.8598, 0.8052], ["O", 0.1597, 0.682, 0.6979], ["Ho", 0.4079, 0.6679, 0.8037], ["Ho", 0.2364, 0.3376, 0.8568], ["O", 0.7424, 0.39, 0.8622], ["Ta", 0.8446, 0.0111, 0.6768], ["O", 0.8023, 0.034, 0.8683], ["Ho", 0.4574, 0.1594, 0.742], ["O", 0.8997, 0.5923, 0.7311], ["O", 0.4526, 0.8139, 0.702], ["O", 0.9939, 0.5288, 0.6478], ["O", 0.5211, 0.5359, 0.9562], ["O", 0.9594, 0.4076, 0.9067], ["O", 0.1405, 0.0985, 0.8518], ["Ho", 0.4961, 0.156, 0.9355], ["O", 0.2755, 0.0217, 0.9073], ["Ta", 0.5638, 0.2457, 0.8693], ["Ta", 0.7086, 0.5652, 0.7315], ["O", 0.1224, 0.7065, 0.7657], ["O", 0.5724, 0.0605, 0.7552], ["O", 0.4906, 0.9837, 0.9598]]}, "definitions": "The barrier for holes is the channel's valence edge less the insulator's, and that for electrons is the insulator's conduction edge less the channel's. By our own rule, the glass's valence edge passes over one filled level for every 20 anions, which in oxides usually puts it 0.2 to 0.7 eV under the highest, and with nitrogen can put it further. Its conduction edge passes over up to as many empty levels that are spread over fewer than ten atoms.", "run_times": ["r²SCAN and HSE06 on the channel's crystal in our DFT code (4 atoms): 11 s on 16 vCPUs (Intel Xeon).", "melt, quench and vibrations of the glass with PET-MAD, 6 runs (95 atoms): 1,827 to 1,907 s each on 4 vCPUs (AMD EPYC).", "r²SCAN relaxation of the glass in our DFT code, 6 runs (95 atoms): 103 to 598 s each on 16 vCPUs (AMD EPYC).", "levels of the glass in our DFT code, once with HSE06 and twice with dielectric-dependent PBE0, 6 runs (95 atoms): 207 to 459 s each on 16 vCPUs (AMD EPYC, Intel Xeon).", "melt and quench of the insulator on the channel with PET-MAD, 10 runs (278 atoms): 1,091 to 1,837 s each on 16 vCPUs (AMD EPYC, Intel Xeon).", "r²SCAN relaxation of the stack in our DFT code, 10 runs (368 atoms): 366 to 1,556 s each on 16 vCPUs (AMD EPYC, Intel Xeon)."]}